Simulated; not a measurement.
{"formula": "TbPO4", "space_group": "I4_1/amd", "property": "a first look at the phonon spectrum and its stability", "method": {"name": "harmonic phonons in a learned potential, starting from the crystal as relaxed in r²SCAN", "program": "the learned potential PET-OMat", "settings": {"potential": "PET-OMat"}, "run_in": "PET-OMat", "by_quantity": ["standard entropy: PET-OMat, harmonic, on a structure that the potential relaxed and DFT didn't, at 298 K", "heat capacity: PET-OMat, harmonic, at constant volume, on a structure that the potential relaxed and DFT didn't, at 298 K", "highest phonon at Γ without LO–TO splitting: PET-OMat, harmonic, on a structure that the potential relaxed and DFT didn't"], "in_general": "The potential, and not DFT, relaxes the crystal. Force constants come from moving each atom in a supercell. A potential has no electric fields or spins, so the LO–TO splitting is missing. In PET-MAD, 14 of 217 non-magnetic crystals known at room temperature have imaginary modes, and nine in ten of the stable ones' entropies lie within 8% of measured ones (CRC Handbook; Robie and Hemingway, 1995). The potential gives the forces, and no DFT is run. Our own scripts relax the crystal, and find the force constants and frequencies at the calculated wavevectors. phonopy interpolates, and the scripts sum over its modes.", "caveats": ["Our PAW files hold the 4f electrons of Tb in the core, as those of a trivalent ion, so its 4f moments and levels are left out unless a method treats that shell by name."]}, "notes": ["Dispersion: every mode's frequency in cm⁻¹ along three lines from Γ, in the reciprocal axes of the conventional cell, up to the wave that doubles the primitive cell. A point with * is interpolated."], "values": {"has_no_imaginary_phonon_by_a_learned_potential": true, "lowest_optical_phonon_at_Γ_(negative_if_imaginary)_by_a_learned_potential_in_cm⁻¹": 113, "highest_phonon_at_Γ_without_the_LO_shift_by_a_learned_potential_in_cm⁻¹": 1008, "lowest_phonon_among_the_waves_that_double_the_cell_(negative_if_imaginary)_by_a_learned_potential_in_cm⁻¹": 58, "most_imaginary_phonon_(negative_or_0_if_there_is_none)_by_a_learned_potential_in_cm⁻¹": 0, "top_of_the_phonon_spectrum_by_a_learned_potential_in_cm⁻¹": 1110, "mean_phonon_frequency_by_a_learned_potential_in_cm⁻¹": 455, "ratio_of_the_lowest_phonon_gap's_upper_edge_to_its_lower_(1_if_there_is_no_gap)_by_a_learned_potential": 1.13, "zero-point_energy_by_a_learned_potential_in_meV_per_atom": 84.5, "vibrational_entropy_at_298_K_by_a_learned_potential_in_J/(K·mol_of_atoms)": 17.4, "harmonic_heat_capacity_at_298_K_by_a_learned_potential_in_J/(K·mol_of_atoms)": 17.0}, "structure": {"origin_choice": 2, "cell": {"a": 6.926, "c": 6.043}, "sites": [["Tb", "4a", 0, 0.75, 0.125], ["P", "4b", 0, 0.25, 0.375], ["O", "16h", 0, 0.0758, 0.2163]], "relaxed_in": "r²SCAN", "starting_structure": "a measured one from the Crystallography Open Database"}, "notes_on_the_results": {"notes": ["Harmonic phonons in the learned potential PET-OMat, which learned PBE, from moving each atom in a supercell at least 11 Å across. The potential itself relaxed the crystal, to 12.38 Å³ per atom, and every value here is for that structure, which DFT didn't relax. The potential has no electric fields, so a polar insulator's LO–TO splitting is missing, and the top of its spectrum may be too low.", "Stability: no mode is imaginary at the wavevectors that were calculated, and the interpolation finds none between them, though it can miss a weak instability to a uniform strain.", "At Γ the optical modes are at 113, 124 (×2), 136, 172 (×2), 186 (×2), 218, 256, 275 (×2), 287, 314, 314 (×2), 393, 463, 494 (×2), 530, 546 (×2), 598, 621, 934, 942 (×2), 946, 965 (×2), 1007 and 1008 cm⁻¹. The whole spectrum's top is 1110 cm⁻¹.", "On the zone's boundary, where a wave doubles the cell, the lowest mode at each point is 58 cm⁻¹ at q = (0, 0, 1), 76 cm⁻¹ at q = (1/2, 0, 1/2) and 99 cm⁻¹ at q = (1/2, 1/2, 0). The softest has 76% of its kinetic energy on Tb and 16% on O, and moves the atoms mostly perpendicular to c. Tb moves furthest. Here q is in the reciprocal axes of the conventional cell.", "Branches, with each element's share of their kinetic energy: 12 from 0 to 226 cm⁻¹ (47% Tb, 44% O); 8 from 255 to 393 cm⁻¹ (84% O, 11% P); 6 from 458 to 550 cm⁻¹ (83% O, 16% P); 2 from 598 to 647 cm⁻¹ (73% O, 27% P); 8 from 926 to 1110 cm⁻¹ (69% O, 31% P). The widest gap between them spans 279 cm⁻¹. The lowest gap runs from 226 to 255 cm⁻¹, and the frequency of its upper edge is 1.13 times that of its lower edge.", "The mean frequency is 455 cm⁻¹. By element it is 140 for Tb, 622 for P and 491 for O. At 298 K the root-mean-square displacement along one axis, averaged over all directions, is 0.064 Å for Tb, 0.062 Å for P and 0.085 Å for O.", "The zero-point energy is 84.5 meV per atom, and the vibrational free energy, with it, is 60 meV per atom at 298 K, −17 at 600 K and −173 at 1000 K. At 298 K the entropy is 17.4 and the heat capacity at constant volume 17.0 J/(K·mol of atoms), which is 68% of 3R. These leave out anharmonicity, thermal expansion and any part of the electrons or spins.", "Along (ζ, 0, 0), ζ = 0: 0 (×3), 113, 124 (×2), 136, 172 (×2), 186 (×2), 218, 256, 275 (×2), 287, 314, 314 (×2), 393, 463, 494 (×2), 530, 546 (×2), 598, 621, 934, 942 (×2), 946, 965 (×2), 1007, 1008; ζ = 1/2*: 53, 87, 115, 129, 130, 132, 160, 168, 191, 191, 208, 213, 260, 263, 278, 289, 294, 305, 333, 370, 486, 495, 513, 518, 532, 548, 609, 619, 929, 930, 942, 978, 981, 987, 1026, 1031; ζ = 1: 58 (×2), 114 (×2), 143 (×2), 181 (×2), 200 (×2), 200 (×2), 269 (×2), 281 (×2), 296 (×2), 343 (×2), 492 (×2), 501 (×2), 550 (×2), 615 (×2), 934 (×2), 935 (×2), 983 (×2), 1052 (×2).", "Along (ζ, ζ, 0), ζ = 0: as above; ζ = 1/4*: 66, 70, 92, 114, 122, 144, 146, 178, 178, 184, 212, 217, 257, 268, 277, 284, 297, 311, 330, 381, 476, 505, 510, 521, 532, 545, 605, 620, 928, 929, 945, 962, 992, 1007, 1008, 1008; ζ = 1/2: 99 (×2), 116 (×2), 137 (×2), 172 (×2), 193 (×2), 209 (×2), 267 (×2), 289 (×2), 292 (×2), 353 (×2), 501 (×2), 517 (×2), 534 (×2), 614 (×2), 932 (×2), 953 (×2), 1008 (×2), 1030 (×2).", "Along (0, 0, ζ), ζ = 0: as above; ζ = 1/2*: 67 (×2), 105 (×2), 144, 153, 158 (×2), 174, 193 (×2), 226, 276, 278 (×2), 282, 324, 326 (×2), 371, 462, 493, 498 (×2), 540 (×2), 625, 647, 929, 940 (×2), 942, 964 (×2), 991, 1103; ζ = 1: 58 (×2), 114 (×2), 143 (×2), 181 (×2), 200 (×2), 200 (×2), 269 (×2), 281 (×2), 296 (×2), 343 (×2), 492 (×2), 501 (×2), 550 (×2), 615 (×2), 934 (×2), 935 (×2), 983 (×2), 1052 (×2)."]}, "run_times": {"this_calculation": ["The learned potential PET-OMat, relaxation, and finite-displacement phonons in a supercell (96 atoms, 72 displacements): 28 s on 4 vCPUs (Intel Xeon).", "phonopy, phonon spectrum and thermal properties from given force constants (12 atoms): 3 s on 4 vCPUs (AMD EPYC).", "phonopy, phonon dispersion from given force constants (12 atoms): 2 s on 4 vCPUs (AMD EPYC).", "Together these used 2.2 vCPU-minutes."]}}